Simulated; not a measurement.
{"formula": "Sr2Sn3Ge", "space_group": "Imm2", "property": "Mössbauer parameters", "of": {"nucleus": "119Sn"}, "method": {"name": "r²SCAN", "program": "dft", "known_error": "In our tests its isomer shifts missed 27 measured ones by 0.12 mm/s on average, and its splittings were typically a quarter off, and too large for tin(II)."}, "notes": ["The parameters are for atoms at rest. Velocities are for the γ ray of 23.87 keV. The splitting has the sign of eQVzz, for the excited level's tabulated quadrupole moment Q of −132 mb (Stone, IAEA, INDC(NDS)-0833, 2021). A site's number counts its element's sites in the structure's order.", "The isomer shift is against CaSnO₃ or SnO₂, from the density at the nucleus by a straight line that is fitted to the measured shifts of 27 sites. How well it ranks similar crystals hasn't been tested.", "Spin–orbit coupling is left out, which can move the gradients at and beside Sn. In our tests it moved some heavy elements' by next to nothing, and Bi's in Bi₂Se₃ by over half."], "values": {"sites": {"Sn1": {"isomer_shift_mm_per_s": 2.28, "quadrupole_splitting_mm_per_s": -0.93, "Vzz_1e21_V_per_m2": 10.2, "asymmetry": 0.8, "Vzz_axis": "along c (towards a neighbouring Sn)"}, "Sn2": {"isomer_shift_mm_per_s": 2.25, "quadrupole_splitting_mm_per_s": -1.25, "Vzz_1e21_V_per_m2": 14.4, "asymmetry": 0.53, "Vzz_axis": "along c (towards a neighbouring Sn)"}, "Sn3": {"isomer_shift_mm_per_s": 2.22, "quadrupole_splitting_mm_per_s": -0.96, "Vzz_1e21_V_per_m2": 11.5, "asymmetry": 0.08, "Vzz_axis": "along c (towards a neighbouring Ge)"}}, "mean_isomer_shift_mm_per_s": 2.25}, "structure": {"cell": {"a": 4.422, "b": 9.331, "c": 9.198}, "sites": [["Sr", "4d", 0, 0.2478, 0], ["Sn", "2a", 0, 0, 0.3198], ["Sn", "2a", 0, 0, 0.6496], ["Sn", "2b", 0, 0.5, 0.3429], ["Ge", "2b", 0, 0.5, 0.6478]], "relaxed_in": "r²SCAN", "starting_structure": "a calculated one from the Alexandria database"}, "ground_state": {"method": "r²SCAN", "program": "dft", "energy_above_hull_meV_per_atom": 119, "magnetic_order": "none"}, "notes_on_the_results": {"notes": ["By Löwdin's projections, Sn1's valence shell holds 1.41 s and 2.68 p electrons, of which the p orbital along the axis of Vzz holds 0.79 electrons, and the two across it 0.95 each on average; Sn2's valence shell holds 1.39 s and 2.80 p electrons, of which the p orbital along the axis of Vzz holds 0.80 electrons, and the two across it 1.00 each on average; Sn3's valence shell holds 1.38 s and 2.74 p electrons, of which the p orbital along the axis of Vzz holds 0.79 electrons, and the two across it 0.98 each on average. These counts move charge from anions to cations, so they compare only between sites with like neighbours, and to about 0.03 electron. In our tests such counts followed large changes of a gradient, but not always those of about 10%. In a few test crystals an s electron was worth about +3.6 mm/s of shift, and a p electron −0.4.", "The remaining notes are on the crystal's structure and ground state.", "The crystal's relaxation began in space group Cm with 6 atoms in the primitive cell, and ended within 0.03 Å of the higher symmetry of space group Imm2."]}, "run_times": {"this_property": ["r²SCAN single point with electric field gradients, 2 runs (6 atoms): 22 s (1,029 k-points) and 55 s (2,187 k-points) on 16 vCPUs (Intel Xeon).", "r²SCAN single point (6 atoms, 540 k-points): 59 s on 4 vCPUs (Intel Xeon).", "Together these used 24 vCPU-minutes."]}}